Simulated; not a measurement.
{"formula": "Be2C", "space_group": "Fm-3m", "property": "relaxed structure and ground state", "method": {"name": "OFR2", "program": "VASP 6.6.1", "in_general": "The crystal is relaxed with density functional theory in VASP, a plane-wave PAW code, using OFR2, a meta-GGA functional that takes the density's Laplacian in place of the orbitals' kinetic energy, with spin. DFT starts from a learned potential's guess (PET-MAD or PET-OMat) where that lies near the starting structure, and from the starting structure too where the guess goes far. A few collinear magnetic orders are tried wherever a moment survives, and the relaxation keeps the starting symmetry unless such an order lowers it. All this is at 0 K, for perfectly ordered crystals, without zero-point energy, spin–orbit coupling, a Hubbard U or long-range dispersion forces. VASP gives the energies, forces and stresses, and our own optimiser moves the atoms and the cell, with the stress corrected for the finite cutoff. In our tests 14 of 17 magnets with up to four atoms gave a result, for 4 to 38 core-hours each, and most larger ones hadn't after three hours on 16 CPUs. Its stress missed its energy's slope by enough to move the volumes of elemental H, Mn and Fe by 4 to 5%, and its forces on Zr were noisy by up to 0.08 eV/Å. Two elements that it doesn't take here converged in it to energies that seem too low by over 0.1 eV per atom, and a compound could do the same.", "caveats": ["In our tests this functional took one or more elements, which it isn't run on, to energies that seem too low by over 0.1 eV per atom. A compound could do the same."]}, "values": {"volume_Å3_per_atom": 6.84, "density_g_per_cm3": 2.43, "formation_energy_eV_per_atom": -0.235, "band_gap_eV": 1.22, "least_direct_gap_eV": 4.16, "magnetic_order": "none"}, "structure": {"cell": {"a": 4.345}, "sites": [["Be", "8c", 0.25, 0.25, 0.25], ["C", "4a", 0, 0, 0]], "relaxed_in": "OFR2", "starting_structure": "a measured one from the Crystallography Open Database", "before_relaxation": {"space_group": "Fm-3m", "cell": {"a": 4.33}, "sites": [["Be", "8c", 0.25, 0.25, 0.25], ["C", "4a", 0, 0, 0]]}}, "measured": ["Measured at an unlisted temperature: a = 4.330 Å (Wyckoff, Crystal Structures, volume 1, 1963; COD 9009053). The relaxed volume is 1.0% larger."], "notes_on_the_results": {"notes": ["Relaxed Be₂C: space group Fm-3m, 3 atoms in the primitive cell, 6.84 Å³ per atom, 2.43 g/cm³", "Neighbours: Be has 4 C at 1.88 Å [BeC₄ tetrahedron]. C has 8 Be at 1.88 Å [CBe₈ cube]. The shortest Be–Be distance is 2.17 Å.", "Formation energy: −0.235 eV per atom, from hcp Be (space group P6_3/mmc) and graphite (space group P6_3/mmc).", "Magnetism: no moments survive from a start with parallel spins.", "Band gap (OFR2): 1.22 eV, indirect, from Γ to X. The least direct gap is 4.16 eV, at Γ."]}, "run_times": {"this_calculation": ["VASP, OFR2 single point, 2 runs (3 atoms): 13 s (6×6×6 k-mesh, spin-polarised, light settings) and 14 s (10×10×10 k-mesh) on 4 vCPUs.", "The learned potential PET-OMat, finite-difference Hessian to precondition DFT's relaxation (3 atoms): 12 s on 4 vCPUs (AMD EPYC).", "VASP, OFR2 relaxation (3 atoms, 6×6×6 k-mesh, 3 steps): 30 s on 4 vCPUs (Intel Xeon).", "VASP, OFR2 single point with band energies (3 atoms, 432 k-points, bands at 142 k-points): 41 s on 4 vCPUs (AMD EPYC).", "Together these used 7.3 vCPU-minutes."]}}